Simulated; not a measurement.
{"formula": "In2SiS3", "space_group": "P-1", "property": "electric field gradients and quadrupole couplings", "method": {"name": "r²SCAN+rVV10", "program": "dft", "known_error": "In our tests on 74 crystals, 83 quadrupole couplings of various elements lay typically 10% from the measured ones, and within 25% four times in five, though small ones can be far off."}, "notes": ["The gradients are for atoms at rest. Vzz is the tensor's principal value of largest size. A coupling is the size of eQVzz/h, for the isotope's tabulated quadrupole moment Q (Stone, IAEA, INDC(NDS)-0833, 2021). A site's number counts its element's sites in the structure's order.", "Spin–orbit coupling is left out, which can move the gradients at and beside In. In our tests it moved some heavy elements' by next to nothing, and Bi's in Bi₂Se₃ by over half."], "caution": "Some of these results are doubtful; see the notes after them.", "values": {"sites": {"In1": {"Vzz_1e21_V_per_m2": -4.49, "asymmetry": 0.93, "Vzz_axis": "at 23° to its shortest bond (to S)", "isotope": "115In", "quadrupole_coupling_size_MHz": 83.9, "highest_NQR_line_MHz": 12.9}, "In2": {"Vzz_1e21_V_per_m2": -7.58, "asymmetry": 0.59, "Vzz_axis": "at 33° to its shortest bond (to S)", "isotope": "115In", "quadrupole_coupling_size_MHz": 142, "highest_NQR_line_MHz": 22.9}, "Si": {"Vzz_1e21_V_per_m2": -2.25, "asymmetry": 0.96}, "S1": {"Vzz_1e21_V_per_m2": 7.34, "asymmetry": 0.59, "isotope": "33S", "quadrupole_coupling_size_MHz": 12.3, "highest_NQR_line_MHz": 6.5}, "S2": {"Vzz_1e21_V_per_m2": 7.95, "asymmetry": 0.05, "isotope": "33S", "quadrupole_coupling_size_MHz": 13.3, "highest_NQR_line_MHz": 6.68}, "S3": {"Vzz_1e21_V_per_m2": -10.2, "asymmetry": 0.66, "isotope": "33S", "quadrupole_coupling_size_MHz": 17.1, "highest_NQR_line_MHz": 9.14}}}, "structure": {"cell": {"a": 6.379, "b": 6.73, "c": 8.462, "alpha": 107.47, "beta": 94.14, "gamma": 116.65}, "sites": [["In", "2i", 0.0952, 0.361, 0.1767], ["In", "2i", 0.3612, 0.2504, 0.5639], ["Si", "2i", 0.4534, 0.0316, 0.1673], ["S", "2i", 0.1092, 0.9488, 0.2095], ["S", "2i", 0.279, 0.8249, 0.6094], ["S", "2i", 0.4385, 0.728, 0.9718]], "relaxed_in": "r²SCAN+rVV10", "starting_structure": "a guess, made by putting other elements into another crystal's structure, and relaxing or resizing it with learned potentials"}, "ground_state": {"method": "r²SCAN+rVV10", "program": "dft", "energy_above_hull_meV_per_atom": 83, "magnetic_order": "none"}, "notes_on_the_results": {"notes": ["By Löwdin's projections, In1's p orbital along the axis of Vzz holds 0.37 electrons, and the two across it 0.33 each on average; In2's p orbital along the axis of Vzz holds 0.46 electrons, and the two across it 0.36 each on average. These counts move charge from anions to cations, so they compare only between sites with like neighbours, and to about 0.03 electron. In our tests an imbalance of under 0.2 electron followed the gradient poorly.", "Where the asymmetry is near 1, Vzz's sign and axis say little.", "The remaining notes are on the crystal's structure and ground state.", "The crystal's strongest bonds, judged by their lengths, formed layers before its relaxation, and now form a three-dimensional network.", "At its size, the gap in r²SCAN+rVV10 is typically 20 to 40% too narrow, by our tests, and can be under half the real one."]}, "run_times": {"this_property": ["r²SCAN+rVV10 single point with electric field gradients (12 atoms, 144 k-points): 10 s on 16 vCPUs (AMD EPYC).", "r²SCAN+rVV10 single point (12 atoms, 144 k-points): 13 s on 16 vCPUs (AMD EPYC).", "Together these used 6.1 vCPU-minutes."]}}